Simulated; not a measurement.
{"formula": "Ca6AgIn3", "space_group": "P2_1/m", "property": "orbital make-up of the electronic states", "method": {"name": "r²SCAN, with Löwdin's projections of the states", "program": "our DFT code", "known_error": "In our tests on 61 crystals, our DFT code and VASP agreed within 0.05 eV on a centre and 1 point on a share nine times in ten, but another choice of orbitals often changes a share by 10 to 60% of itself, and typically moves a centre by 0.1 eV, or by 0.3 for an early metal's d and 0.7 for a metal's p."}, "notes": ["Our DFT code projects the states on free atoms' orbitals, made orthogonal by Löwdin's method, and our own script averages over energy, so counts and shares are approximate.", "A shell's centre is the mean energy of the middle 80% of its filled states, over all its element's atoms, and its marks are the means around their 10% and 90% points. Its count includes its share of the bonds, so a formally empty shell has one too.", "Energies are from the Fermi level, and states are counted down to −12 eV, or −17 for In 5s and In 5p. A shell may have gaps between its marks, so its centre is a mean and needn't be a level. Weight in a distant band can pull a mark far out, and the centre too.", "Densities of states are of both spins, and are converged to about 5%, except beside narrow peaks and in dips. Those at the Fermi level are averaged over about 0.1 eV, so beside a steep edge they take in its tail.", "The rest of the states lies in shells that aren't named, such as most elements' outer s, or in no orbital, as between the atoms. Most metals' empty p shells aren't projected on, so their neighbours' counts and shares take in part of that weight.", "The empty d shell of Ca is projected on for the shares, and not for the counts.", "The d shell of Ca is wide enough to take in part of the neighbours' states, so its weight at the Fermi level can be too high.", "These states are calculated without spin–orbit coupling, which would split In 5p."], "structure": {"cell": {"a": 9.466, "b": 5.406, "c": 12.387, "beta": 111.45}, "sites": [["Ca", "2e", 0.0246, 0.25, 0.4201], ["Ca", "2e", 0.2586, 0.25, 0.0011], ["Ca", "2e", 0.3655, 0.25, 0.3549], ["Ca", "2e", 0.3832, 0.25, 0.6435], ["Ca", "2e", 0.6578, 0.25, 0.1778], ["Ca", "2e", 0.8288, 0.25, 0.8392], ["Ag", "2e", 0.5449, 0.25, 0.9091], ["In", "2e", 0.0828, 0.25, 0.7209], ["In", "2e", 0.736, 0.25, 0.5265], ["In", "2e", 0.9749, 0.25, 0.1326]], "relaxed_in": "r²SCAN", "starting_structure": "a calculated one from the Alexandria database"}, "values": {"filled_shells": {"Ag 4d": {"electrons_per_atom": 9.9, "centre_eV": -4.94, "lower_mark_eV": -5.1, "upper_mark_eV": -4.7}, "In 5s": {"electrons_per_atom": 1.5, "centre_eV": -5.27, "lower_mark_eV": -6.8, "upper_mark_eV": -2.4}, "In 5p": {"electrons_per_atom": 3.2, "centre_eV": -1.43, "lower_mark_eV": -3.8, "upper_mark_eV": -0.4}}, "states_at_the_fermi_level_per_eV_per_atom": 0.35, "mean_states_per_eV_per_atom_in_ranges_from_the_fermi_level": {"−1.5 to 0 eV": 0.59, "−0.3 to 0 eV": 0.42, "0 to 0.3 eV": 0.41, "0 to 1.5 eV": 0.64}, "shares_at_the_fermi_level_percent": {"Ca 3d": 55, "In 5p": 19, "In 5s": 2, "Ag 4d": 1, "the rest": 23}, "states_at_the_fermi_level_per_eV_per_atom_of_its_element": {"Ca 3d": 0.32, "Ag 4d": 0.03, "In 5s": 0.021, "In 5p": 0.22}}, "ground_state": {"method": "r²SCAN", "program": "our DFT code", "energy_above_hull_meV_per_atom": 35, "magnetic_order": "none"}, "notes_on_the_results": {"notes": ["Within 1.5 eV of the Fermi level the density of states, per eV and atom and averaged over about 0.1 eV, is highest (1.03) at the upper end of that range. Within 1.5 eV of the Fermi level it is lowest (0.34) at −0.05 eV."]}, "run_times": {"this_property": ["Our DFT code, r²SCAN single point with density of states, 2 runs (20 atoms, 84 k-points, 576-point k-mesh for the density of states): 3.1 to 4.1 min each on 16 vCPUs (Intel Xeon).", "Of these, the runs added for the analysis of the shells (methods run: r²SCAN) used 49 vCPU-minutes.", "Of these, the runs added for the analysis of the Fermi level (methods run: r²SCAN) used 65 vCPU-minutes.", "A calculation may also rest on runs that weren't added for it."]}}